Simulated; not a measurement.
{"formula": "ZrAu3Zn2", "space_group": "P-3m1", "property": "relaxed structure and formation energy", "method": {"name": "r²SCAN", "program": "our DFT code", "known_error": "On alloys and other crystals with few anions or none in our tests, it missed measured formation enthalpies by 0.05 eV per atom and volumes by 1.5% on average. Its competing phases and elements may have used any of our builds. Put on one zero, their energies agreed within 0.13 meV per atom in nine of ten, but about one magnetic run in fifty ended in another state."}, "notes": ["A learned potential took the relaxation's first steps, and DFT finished it. No distortion of lower symmetry was looked for, except any that an order of spins or orbitals brings, so the crystal may be unstable against one.", "The values with spin–orbit coupling rest on a further run, with no atom moved. All the others leave it out. In our tests on six compounds, our DFT code and VASP differed by 0.01 eV per atom on average in the coupling's effect on the formation energy.", "The hull is built from a list of measured and predicted phases of these elements, in the same method. Most of those were relaxed by a learned potential and then loosely by DFT, which in a few left the potential's cell as it was.", "In our tests the cohesive energies of 22 transition metals missed by 0.4 eV per atom on average, and a compound carries its elements' errors in proportion.", "The states at the Fermi level are averaged over about 0.1 eV.", "A label such as Au1 counts that element's sites, in the structure's order.", "The formation energy is relative to ω-Zr (lower in r²SCAN than its usual form), fcc Au and hcp Zn.", "Our list of phases has no other structure of this formula, so none was compared."], "structure": {"cell": {"a": 4.539, "c": 11.547}, "sites": [["Zr", "2d", "1/3", "2/3", 0.1739], ["Au", "2c", 0, 0, 0.2737], ["Au", "2d", "1/3", "2/3", 0.4279], ["Au", "2d", "1/3", "2/3", 0.928], ["Zn", "1a", 0, 0, 0], ["Zn", "1b", 0, 0, 0.5], ["Zn", "2d", "1/3", "2/3", 0.6731]], "relaxed_in": "r²SCAN", "before_relaxation": {"source": "a calculated one from the Alexandria database", "space_group": "P-3m1", "cell": {"a": 4.584, "c": 11.678}, "sites": [["Zr", "2d", "1/3", "2/3", 0.1727], ["Au", "2c", 0, 0, 0.2704], ["Au", "2d", "1/3", "2/3", 0.4259], ["Au", "2d", "1/3", "2/3", 0.9269], ["Zn", "1a", 0, 0, 0], ["Zn", "1b", 0, 0, 0.5], ["Zn", "2d", "1/3", "2/3", 0.6734]]}}, "values": {"formation_energy_eV_per_atom": -0.388, "energy_above_hull_meV_per_atom": 29, "cohesive_energy_eV_per_atom": 3.54, "band_gap_eV": 0.0, "states_at_fermi_level_per_eV_per_atom": 0.39, "unenhanced_sommerfeld_coefficient_mJ_per_K2_per_mol_of_atoms": 0.91, "density_g_per_cm3": 13.1, "volume_Å3_per_atom": 17.17, "magnetic_order": "none", "formation_energy_with_spin_orbit_eV_per_atom": -0.408, "band_gap_with_spin_orbit_eV": 0.0, "states_at_fermi_level_with_spin_orbit_per_eV_per_atom": 0.37, "dimensions_of_bonding": 3, "is_polar": false, "nearest_neighbours_Å": {"Au–Zn": 2.61, "Zr–Au": 2.84}, "neighbours": {"Zr": "8 Au at 2.84 to 2.93 Å and 6 Zn (3 at 3.16 and 3 at 3.30 Å)", "Au1": "5 Zn (1 at 2.61, 3 at 2.69 and 1 at 3.16 Å), 3 Zr at 2.86 Å and 3 Au at 3.17 Å", "Au2": "7 Zn (3 at 2.75, 1 at 2.83 and 3 at 2.87 Å), 1 Zr at 2.93 Å and 6 Au (3 at 3.10 and 3 at 3.17 Å)", "Au3": "4 Zn (3 at 2.75 and 1 at 2.94 Å), 4 Zr (1 at 2.84 and 3 at 2.87 Å) and 3 Au at 3.10 Å", "Zn1": "8 Au (6 at 2.75 and 2 at 3.16 Å) and 6 Zr at 3.30 Å", "Zn2": "8 Au (2 at 2.61 and 6 at 2.75 Å) [cube]", "Zn3": "8 Au at 2.69 to 2.94 Å and 3 Zr at 3.16 Å"}, "shortest_distances_of_other_pairs_Å": {"Zn–Zn": 3.3}, "lowest_mixture_of_other_formulas": [{"formula": "ZrAu2", "space_group": "I4/mmm", "share_of_atoms": 0.5, "formation_energy_eV_per_atom": -0.637, "structure_is_from": "the Materials Project"}, {"formula": "Au2Zn3", "space_group": "Cmcm", "share_of_atoms": 0.278, "formation_energy_eV_per_atom": -0.211, "structure_is_from": "Alexandria"}, {"formula": "AuZn3", "space_group": "Pm-3n", "share_of_atoms": 0.222, "formation_energy_eV_per_atom": -0.18, "structure_is_from": "the Materials Project"}], "energy_above_that_mixture_meV_per_atom": 29}, "notes_on_the_results": {"notes": ["No lower state came from starting with parallel or opposed spins."]}, "run_times": {"relaxation_and_ground_state": ["The learned potential PET-MAD, first guess at the structure, which DFT may not use (12 atoms): 11 s on 4 vCPUs (Intel Xeon).", "Our DFT code, r²SCAN single point, 7 runs (12 atoms): from 10 s (50 k-points, spin-polarised) to 26 s (192 k-points, spin-polarised, light settings) on 4 vCPUs (AMD EPYC), summing to 1.8 min.", "Our DFT code, r²SCAN single point, 5 runs: from 9 s (12 atoms, 605 k-points) to 28 s (24 atoms, 128 k-points, spin-polarised, light settings) on 16 vCPUs (AMD EPYC), summing to 92 s.", "Our DFT code, r²SCAN relaxation, 2 runs (12 atoms, 5 steps): 10 s (243 k-points) and 17 s (605 k-points) on 16 vCPUs (AMD EPYC).", "Our DFT code, r²SCAN single point with band energies (12 atoms, 243 k-points, bands at 139 k-points): 12 s on 16 vCPUs (AMD EPYC).", "Our DFT code, r²SCAN single point with density of states (12 atoms, 144 k-points, 1,152-point k-mesh for the density of states): 10 s on 16 vCPUs (AMD EPYC).", "Our DFT code, r²SCAN+SOC single point with density of states (12 atoms, 144 k-points, 1,152-point k-mesh for the density of states): 38 s on 16 vCPUs (AMD EPYC).", "Together these used 56 vCPU-minutes."]}}